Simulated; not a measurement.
{"formula": "Na2LuMoO4(PO4)", "space_group": "Ibca", "property": "point defect", "of": {"defect": "F on O's site", "site": ["O", "16f", 0.0387, 0.1296, 0.7701]}, "method": {"name": "r²SCAN supercell at one k-point, searched from several starting structures in PBEsol, corrected for its size, and set against HSE06's band edges", "program": "VASP 6.6.1, with our DFT code for the band edges and the permittivity, and pydefect 0.10.1 for the correction"}, "notes": ["The remaining notes are on the crystal's structure and ground state.", "In a wide-gap oxide of Ti, V, Nb, Ta, Mo or W, the gap in r²SCAN is typically 0 to 15% below the measured edge of absorption, by our tests."], "caution": "Some of these results are doubtful; see the notes after them.", "values": {"host_band_gap_eV": 5.71, "stable_charges": [1, 0, -1], "transition_levels": [{"charges": "+1/0", "above_valence_band_eV": 3.97, "below_conduction_band_eV": 1.74}, {"charges": "0/-1", "above_valence_band_eV": 5.01, "below_conduction_band_eV": 0.7}], "formation_energy_with_fermi_level_at_valence_band_top_eV": {"+1": -2.58, "0": 1.39, "-1": 6.4}, "formation_energy_with_fermi_level_in_mid_gap_eV": 0.27, "growth_for_these_energies": {"favours_the_defect": "most", "chemical_potentials_from_elements_at_0_K_eV": {"F": -3.56, "O": -2.33}, "in_equilibrium_with": ["the phases into which the crystal would decompose, in its place", "solid Na₂MoO₄ from the Materials Project", "solid NaF from the Materials Project", "solid MoO₂ from the Materials Project"]}, "unpaired_electrons": {"+1": 0, "0": 1, "-1": 0}, "capture_of_a_carrier": {"charge_before": 0, "captures": "hole", "zero_phonon_line_eV": 3.97, "relaxation_energy_eV": 1.78, "mean_phonon_energy_meV": 54, "huang_rhys_factor": null, "classical_barrier_to_nonradiative_capture_eV": 0.68, "emission_peak_if_radiative_eV": 2.19, "emission_width_at_300_K_eV": 0.83}}, "structure": {"cell": {"a": 6.772, "b": 11.962, "c": 17.936}, "sites": [["Na", "16f", 0.0077, 0.0588, 0.1536], ["Lu", "8d", 0.25, 0.3207, 0], ["Mo", "8e", 0, 0.25, 0.3239], ["P", "8d", 0.25, 0.0676, 0], ["O", "16f", 0.0387, 0.1296, 0.7701], ["O", "16f", 0.0728, 0.1482, 0.0069], ["O", "16f", 0.214, 0.2278, 0.3802], ["O", "16f", 0.2402, 0.009, 0.5684]], "relaxed_in": "r²SCAN", "starting_structure": "a calculated one from the Materials Project"}, "ground_state": {"method": "r²SCAN", "program": "our DFT code", "energy_above_hull_meV_per_atom": 19, "magnetic_order": "none"}, "notes_on_the_results": {"notes": ["Charges from +1 to −1 were calculated, in a supercell of 104 atoms whose images lie 11.3 Å apart. There, at one mean-value k-point, away from Γ, VASP relaxed 13 defect structures with PBEsol, and then, with r²SCAN, the best at each charge that the defect held. A relaxation stops, often at its first step in the second functional, once it is predicted to gain under 4 meV more in the first or 8 meV in the second, and that gain is counted. One that runs out of steps may have up to 50 meV left. The size correction (after Kumagai and Oba) uses a static permittivity of 6 to 26 by axis. Of three sites it is on the one that is lowest at a charge of +1, by 0.56 and 0.84 eV in PBEsol. Its other charges were started only there, and on another site its levels may differ. Of the four sites that O has, only three were calculated.", "Aligned by the mean electrostatic potential, HSE06's valence-band top lies 0.80 eV below r²SCAN's, and its conduction-band bottom 0.37 eV above r²SCAN's, whose gap is 4.55 eV with the supercell's settings. Unless it is said below, a deep level stays put while those edges move, so its depth changes by that edge's shift.", "At a charge of +1, it has 1 Mo at 1.90 Å and 1 Na at 2.27 Å, where O had 1 Mo at 1.75 Å and 1 Na at 2.28 Å. At a charge of 0, with one unpaired electron and 84% of the atoms' spin on one Mo, it has 1 Mo at 1.98 Å and 1 Na at 2.35 Å, where O had 1 Mo at 1.75 Å and 1 Na at 2.28 Å, and lies 0.4 Å off the site. At a charge of −1, it has 1 Mo at 2.11 Å and 3 Na at 2.28 to 2.50 Å, where O had 1 Mo at 1.75 Å and 1 Na at 2.28 Å, and lies 0.8 Å off the site.", "These energies put the crystal 19 meV per atom above its competing phases of other formulas, which is within the functional's error, so it is taken as level with them, which narrows the chemical potentials' range or fixes them.", "At a charge of 0 the defect can capture a hole from the valence-band top, which frees 3.97 eV. The atoms then move, by 8.6 amu^½ Å in mass-weighted distance, and give 1.78 eV to phonons, so the emission peaks at 2.19 eV. Of that relaxation, 0.46 eV is the correction for the cell's size, mostly for the ions' polarisation beyond it. The motion and its forces are only those within the cell. By the forces that set off that motion, the phonons' mean energy is 54 meV, and so the Huang–Rhys factor is 33. That makes the band 0.73 eV wide at half its height in the cold, and 0.83 eV at 300 K. The two states' parabolas cross 0.68 eV up, which is the classical barrier to capture without light. Any error in HSE06's gap passes into these energies. Stiff modes rule the phonons' mean energy, and far softer ones the atoms' motion, so that Huang–Rhys factor can't be trusted. The hole is taken from its band's edge, though by this method it first traps itself in this crystal, by 0.95 eV, which would lower the zero-phonon line by as much. In our tests in GaN, this method's emission peaks were 0.15 to 0.9 eV too low.", "F₂ and O₂ are taken as no richer than at 1000 K and 1 bar, and all else is at 0 K. With the Fermi level less than 2.58 eV above the valence-band top its energy is below zero, so it would form until it had pushed the Fermi level back.", "By this method, the last electron at a charge of −1 is bound hardly more deeply, if at all, than one that traps itself in the perfect crystal, which gains 1.40 eV with its self-interaction avoided. So it may belong or pass to the host, and that charge may not be stable. Only the nearest neighbours are listed, so longer bonds may be left out. In such a compound of Mo, HSE06's gap may be too wide as well as too narrow, and the levels' depths err with it. The edges' error also passes into the formation energies of charged states, and of those with a shallow or localised carrier."], "on_the_method": {"known_error": "Twenty donors' levels were 0.15 eV from measured ones on average, but the seven deeper than 0.1 eV were 0.4 off and the worst 1.4; formation energies were 0.5 eV off for Schottky and Frenkel pairs, nearly all in halides, and a like calculation of neutral oxygen vacancies was 0.8 eV off."}}, "run_times": {"this_property": ["Our DFT code, r²SCAN single point (52 atoms, 16 k-points): 37 s on 4 vCPUs (Intel Xeon).", "Our DFT code, HSE06 single point with band energies (52 atoms, 16 k-points, bands at 2 k-points): 4.6 min on 32 vCPUs (Intel Xeon).", "Our DFT code, r²SCAN single point with band energies (52 atoms, 45 k-points, bands at 4 k-points): 22 s on 16 vCPUs (Intel Xeon).", "Our DFT code, r²SCAN DFPT Γ-point phonons, permittivity and Born charges with their ground state (52 atoms, 16 k-points, further k-points of its own for the field's response): 9.2 min on 16 vCPUs (Intel Xeon).", "pydefect, finite-size charge corrections, 13 runs: 2 to 5 s each on 4 vCPUs (AMD EPYC), summing to 32 s.", "Its runs, timed or not, include those on the perfect crystal, and any on an element, but not those behind its hull of competing phases."]}}